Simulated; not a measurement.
{"material": "amorphous SiO₂/largely crystalline HfO₂ with an oxide layer of 50% Al and 50% Ga", "family": "dipole layers between amorphous silica and largely crystalline hafnia", "design": {"dopant": "Ga", "codopant": "Al", "share": 50}, "added_cations_1e14_per_cm2": {"Al": 3.63, "Ga": 3.63}, "method": "Learned potentials made this structure. NEP89 quenched the two films, and PET-MAD relaxed them, and then, with every mass set to 25 u, melted the middle of the stack at 5000 K, held it at 3200 K for 4.5 ps, cooled it to 1400 K in 9 ps and then to 100 K, and relaxed it. r²SCAN at 500 eV (PAW, Γ point, dipole correction) then relaxed it for up to 12 steps, towards 0.12 eV/Å. Atoms tagged 0 stayed where the potentials put them, and those tagged 2 moved as one body. The undoped stacks' and crystalline oxides' values were calculated beforehand in the DFT code, with the same PAW files. A threshold shift is the vacuum step of a blank, which is the same stack with a layer of HfO₂, less this stack's.", "check_against_measurements": "This method missed its check: for six elements, differences between mean shifts were 0.32 V off, where 0.25 was allowed and predicting no change gives 0.44. That supports a large change's direction, and not its size. The other quantities are unchecked. Measured with Al alone, in other stacks: +40 mV for each 10¹⁴/cm² (Suarez-Segovia et al., IEEE Electron Device Letters), and +0.12 V for 0.56 nm of its oxide (Zheng et al., IEEE Transactions on Electron Devices, 2022). No measured shift was compared for Ga.", "limits": "There is no silicon channel, gate metal or fixed charge, and the layer was put at the interface by hand. The potentials have no explicit long-range electrostatics. PET-MAD's energies favour large dipoles more than r²SCAN's do, so it probably exaggerates differences between layers. The slab's free faces can set its gap. The melt's height is fixed by an assumed volume for each oxide, which the added thickness mostly repeats.", "note": "This is one small glass. Its step scatters from glass to glass by 0.6 to 1.2 V, depending on the layer, so only the mean of many is a prediction. A state's shares are as the DFT code divides it among the atoms, and another division would give other shares.", "zero_of_the_shifts": "The blank only adds HfO₂ to HfO₂, which should shift nothing, yet its vacuum step lies 0.26 ± 0.05 V from that of the stack with no layer, for an unknown cause. So the zero of these shifts is unsure by about that much, and those from the blank were mostly more negative than the measured ones.", "threshold_shift_of_all_cells_V": {"mean": 0.173, "standard_error": 0.076, "cells": 128, "mean_from_the_stack_with_no_layer": 0.437}, "r2SCAN": {"vacuum_step_hafnia_less_silica_eV": -0.972, "slab_gap_eV": 4.43, "highest_filled_state_shares": {"O": 0.95, "Si": 0.0, "Hf": 0.04, "Ga": 0.01, "Al": 0.01}, "lowest_empty_state_shares": {"O": 0.41, "Si": 0.0, "Hf": 0.57, "Ga": 0.02, "Al": 0.0}, "threshold_shift_V": -0.456, "largest_force_left_eV_per_angstrom": 0.099, "dopants": {"Al": {"effective_coordination_number": 4.0, "oxygen_bond_angstrom": 1.776, "share_of_its_oxygens_on_Si": 0.29, "share_of_its_oxygens_on_Hf": 0.71}, "Ga": {"effective_coordination_number": 4.16, "oxygen_bond_angstrom": 1.871, "share_of_its_oxygens_on_Si": 0.18, "share_of_its_oxygens_on_Hf": 0.88}}, "Si_O_Si_bridges": 42, "oxygens_on_one_Si": 12, "O_O_bonds": 0}, "structure_from_the_learned_potentials": {"cell_angstrom": [10.5, 10.5, 29.0], "elements": "O Si Si Si O O O Si O O O Si Si O Si O Si Si Si O Si O O Si O O O Si Si O O O O O Si O O Si O O Si O O O O Si O O Si O O O O Si O Si O O O Si Si O O Si O O O O O O O O O O O O O O O Hf O O O Hf O O O Hf O O Hf O Hf O O O O Hf O O O Hf O O Hf O O Hf Hf Hf O O O Hf O Hf O O O O O Hf Hf Hf Hf O O O Hf Hf O O Hf O O O Hf Hf Hf O Hf O O O O Ga Ga Al Al Ga Ga O O Al O O O Al O O O O O O", "tags": "00111100000110111001000110100110001110100111110011010100111110001101111012212111111212121221211121122221122121122121221212122111122212221121222111111111111111111111", "positions_angstrom": [[3.377, 3.662, 6.1], [4.443, 4.417, 7.084], [7.062, 6.44, 9.267], [3.008, 1.673, 16.183], [8.962, 4.569, 13.493], [8.856, 8.813, 15.935], [4.053, 10.207, 8.549], [3.452, 9.07, 7.546], [10.32, 10.194, 5.914], [0.429, 7.787, 7.197], [9.6, 4.135, 7.412], [6.118, 6.823, 13.646], [4.73, 10.362, 10.001], [0.727, 4.237, 5.456], [6.049, 1.298, 13.112], [4.299, 9.394, 11.196], [0.681, 7.032, 11.54], [1.226, 7.245, 8.545], [0.24, 4.218, 8.53], [3.549, 5.039, 13.077], [5.361, 7.169, 7.028], [0.87, 9.965, 8.368], [9.397, 2.346, 5.423], [8.368, 7.875, 11.724], [0.783, 1.217, 10.267], [4.699, 8.564, 6.642], [8.966, 0.307, 9.816], [9.644, 3.925, 5.825], [10.428, 0.563, 9.044], [2.172, 7.223, 12.201], [7.898, 9.397, 11.703], [4.219, 6.012, 6.961], [7.773, 5.666, 8.056], [6.551, 6.678, 6.036], [3.883, 2.44, 11.347], [4.892, 3.648, 11.096], [10.433, 3.608, 9.97], [0.819, 9.331, 6.868], [7.14, 1.36, 11.866], [2.749, 7.837, 8.384], [1.814, 3.294, 6.303], [8.091, 7.189, 10.256], [4.513, 1.98, 12.794], [5.95, 7.779, 14.909], [6.304, 2.381, 14.366], [3.506, 6.317, 12.099], [6.019, 4.172, 6.691], [0.948, 5.666, 8.642], [7.635, 0.187, 10.771], [6.352, 10.44, 9.812], [9.992, 1.498, 7.79], [9.918, 7.822, 12.196], [1.41, 1.772, 5.892], [4.71, 4.744, 9.959], [2.364, 9.515, 6.418], [7.235, 5.285, 6.546], [4.816, 7.242, 12.675], [4.129, 1.32, 10.289], [0.725, 7.658, 10.041], [0.811, 2.67, 10.99], [10.493, 4.466, 13.068], [4.112, 3.984, 8.609], [5.928, 7.349, 8.556], [10.37, 1.303, 6.209], [6.216, 5.311, 10.021], [0.359, 5.469, 11.804], [1.483, 3.366, 7.901], [7.461, 7.101, 12.81], [6.245, 5.236, 14.052], [0.187, 2.949, 12.451], [3.715, 5.899, 10.544], [8.346, 4.826, 5.43], [1.432, 1.336, 19.964], [3.346, 5.353, 21.76], [10.344, 0.102, 21.757], [3.801, 4.297, 18.905], [6.844, 7.88, 21.569], [8.905, 3.901, 18.858], [0.12, 9.272, 17.55], [1.48, 0.21, 18.174], [5.16, 6.774, 19.944], [2.283, 2.279, 17.518], [3.876, 9.045, 17.34], [10.345, 3.879, 23.145], [3.281, 9.044, 14.078], [8.593, 2.585, 23.517], [8.694, 9.205, 19.303], [1.595, 1.215, 22.039], [3.0, 2.67, 14.932], [5.094, 7.837, 23.525], [3.346, 3.877, 23.142], [10.231, 1.27, 17.991], [5.096, 1.214, 22.039], [9.916, 6.813, 17.766], [1.529, 6.581, 19.894], [0.939, 4.877, 14.321], [3.343, 2.626, 21.556], [8.759, 10.407, 17.324], [5.252, 1.782, 19.718], [1.599, 5.025, 23.576], [3.345, 0.099, 21.754], [8.595, 6.471, 22.056], [1.594, 2.585, 23.51], [3.401, 6.581, 18.059], [8.262, 5.484, 17.791], [8.595, 10.282, 23.573], [10.346, 5.355, 21.764], [5.233, 0.201, 18.034], [10.344, 9.134, 23.152], [3.178, 2.49, 19.428], [6.707, 6.903, 17.767], [5.095, 2.584, 23.511], [10.337, 2.63, 21.558], [2.106, 5.63, 15.713], [5.095, 5.024, 23.575], [10.35, 2.675, 19.469], [10.336, 7.881, 21.57], [8.592, 7.838, 23.531], [1.334, 5.002, 17.288], [6.844, 2.628, 21.557], [6.83, 9.43, 17.459], [8.594, 1.218, 22.042], [7.051, 2.756, 19.42], [5.097, 6.466, 22.053], [6.846, 3.877, 23.144], [8.591, 1.586, 20.006], [5.269, 9.288, 19.604], [3.403, 0.479, 18.844], [4.513, 3.831, 14.318], [3.345, 9.133, 23.148], [6.847, 5.353, 21.761], [1.596, 10.28, 23.57], [10.352, 7.946, 19.419], [5.094, 10.28, 23.571], [1.592, 7.838, 23.523], [8.597, 5.026, 23.577], [6.962, 8.139, 19.444], [3.502, 8.198, 19.312], [6.845, 9.132, 23.151], [6.5, 4.516, 18.572], [1.595, 6.467, 22.053], [6.846, 0.1, 21.757], [3.343, 7.878, 21.568], [4.566, 1.309, 16.481], [1.467, 7.625, 15.802], [7.384, 2.216, 15.943], [5.018, 5.618, 18.469], [4.496, 9.199, 12.922], [2.184, 5.265, 18.821], [7.219, 7.949, 16.184], [2.881, 9.026, 15.773], [8.565, 0.935, 15.683], [2.12, 0.253, 16.124], [7.928, 4.991, 14.76], [7.798, 3.969, 16.194], [5.759, 10.282, 13.466], [1.484, 3.831, 19.669], [10.298, 7.912, 16.413], [8.507, 6.647, 19.866], [8.345, 6.338, 15.801], [2.386, 3.0, 11.237], [6.999, 1.547, 17.743], [1.647, 9.077, 19.46], [4.028, 5.031, 15.77]]}, "structure_after_r2SCAN": {"cell_angstrom": [10.5, 10.5, 29.0], "elements": "O Si Si Si O O O Si O O O Si Si O Si O Si Si Si O Si O O Si O O O Si Si O O O O O Si O O Si O O Si O O O O Si O O Si O O O O Si O Si O O O Si Si O O Si O O O O O O O O O O O O O O O Hf O O O Hf O O O Hf O O Hf O Hf O O O O Hf O O O Hf O O Hf O O Hf Hf Hf O O O Hf O Hf O O O O O Hf Hf Hf Hf O O O Hf Hf O O Hf O O O Hf Hf Hf O Hf O O O O Ga Ga Al Al Ga Ga O O Al O O O Al O O O O O O", "tags": "00111100000110111001000110100110001110100111110011010100111110001101111012212111111212121221211121122221122121122121221212122111122212221121222111111111111111111111", "positions_angstrom": [[3.377, 3.662, 6.1], [4.443, 4.417, 7.084], [7.039, 6.417, 9.266], [2.731, 1.554, 15.977], [8.87, 4.504, 13.376], [8.614, 8.652, 15.771], [4.053, 10.207, 8.549], [3.452, 9.07, 7.546], [10.32, 10.194, 5.914], [0.429, 7.787, 7.197], [9.6, 4.135, 7.412], [6.0, 6.717, 13.522], [4.779, 10.39, 9.96], [0.727, 4.237, 5.456], [5.971, 1.213, 13.07], [4.328, 9.475, 11.183], [0.602, 7.008, 11.507], [1.226, 7.245, 8.545], [0.24, 4.218, 8.53], [3.423, 5.056, 13.148], [5.361, 7.169, 7.028], [0.87, 9.965, 8.368], [9.397, 2.346, 5.423], [8.312, 7.841, 11.719], [0.79, 1.185, 10.27], [4.699, 8.564, 6.642], [8.974, 0.304, 9.82], [9.644, 3.925, 5.825], [10.428, 0.563, 9.044], [2.082, 7.19, 12.168], [7.865, 9.367, 11.676], [4.219, 6.012, 6.961], [7.773, 5.666, 8.056], [6.551, 6.678, 6.036], [3.879, 2.405, 11.296], [4.845, 3.676, 11.174], [10.419, 3.564, 9.944], [0.819, 9.331, 6.868], [7.063, 1.299, 11.831], [2.749, 7.837, 8.384], [1.814, 3.294, 6.303], [8.074, 7.151, 10.25], [4.422, 1.845, 12.73], [5.704, 7.663, 14.768], [6.179, 2.338, 14.287], [3.393, 6.267, 12.082], [6.019, 4.172, 6.691], [0.948, 5.666, 8.642], [7.628, 0.154, 10.741], [6.393, 10.388, 9.73], [9.992, 1.498, 7.79], [9.854, 7.782, 12.201], [1.41, 1.772, 5.892], [4.665, 4.726, 9.98], [2.364, 9.515, 6.418], [7.235, 5.285, 6.546], [4.743, 7.181, 12.521], [4.282, 1.406, 10.163], [0.669, 7.665, 10.019], [0.801, 2.643, 10.972], [10.417, 4.444, 13.004], [4.112, 3.984, 8.609], [5.928, 7.349, 8.556], [10.37, 1.303, 6.209], [6.16, 5.314, 10.021], [0.269, 5.439, 11.724], [1.483, 3.366, 7.901], [7.375, 7.062, 12.773], [6.121, 5.131, 13.904], [0.181, 2.923, 12.428], [3.595, 5.821, 10.534], [8.346, 4.826, 5.43], [1.137, 1.165, 19.762], [3.036, 5.172, 21.561], [10.034, -0.078, 21.558], [3.487, 4.164, 18.76], [6.534, 7.7, 21.37], [8.605, 3.747, 18.721], [-0.129, 9.103, 17.364], [1.227, 0.051, 17.971], [4.825, 6.575, 19.694], [2.011, 2.131, 17.323], [3.542, 8.91, 17.176], [10.035, 3.698, 22.946], [3.158, 8.976, 13.935], [8.284, 2.405, 23.318], [8.406, 9.026, 19.112], [1.285, 1.035, 21.84], [2.79, 2.611, 14.768], [4.784, 7.657, 23.326], [3.036, 3.697, 22.943], [9.959, 1.095, 17.8], [4.787, 1.034, 21.84], [9.69, 6.651, 17.605], [1.247, 6.414, 19.697], [0.846, 4.89, 14.243], [3.034, 2.446, 21.357], [8.514, 10.228, 17.138], [4.964, 1.633, 19.513], [1.289, 4.845, 23.377], [3.035, -0.081, 21.555], [8.285, 6.29, 21.858], [1.284, 2.404, 23.311], [3.051, 6.413, 17.773], [8.003, 5.349, 17.655], [8.285, 10.101, 23.374], [10.036, 5.174, 21.565], [4.945, 0.064, 17.846], [10.034, 8.954, 22.953], [2.879, 2.342, 19.244], [6.431, 6.76, 17.58], [4.785, 2.404, 23.312], [10.028, 2.45, 21.359], [2.034, 5.544, 15.682], [4.786, 4.844, 23.376], [10.04, 2.488, 19.28], [10.026, 7.701, 21.372], [8.282, 7.658, 23.332], [1.07, 4.818, 17.086], [6.534, 2.448, 21.358], [6.556, 9.301, 17.279], [8.284, 1.038, 21.843], [6.756, 2.623, 19.24], [4.787, 6.286, 21.854], [6.536, 3.697, 22.946], [8.279, 1.408, 19.806], [4.96, 9.115, 19.401], [3.124, 0.35, 18.662], [4.393, 3.721, 14.282], [3.035, 8.953, 22.95], [6.537, 5.173, 21.562], [1.286, 10.1, 23.371], [10.087, 7.806, 19.234], [4.784, 10.1, 23.372], [1.282, 7.658, 23.324], [8.287, 4.846, 23.378], [6.655, 7.976, 19.261], [3.212, 8.0, 19.108], [6.535, 8.952, 22.952], [6.204, 4.356, 18.336], [1.285, 6.287, 21.854], [6.536, -0.08, 21.558], [3.033, 7.698, 21.369], [4.278, 1.137, 16.278], [1.242, 7.499, 15.633], [7.245, 2.098, 15.851], [4.698, 5.425, 18.15], [4.464, 9.15, 12.891], [1.864, 5.08, 18.649], [6.973, 7.815, 16.041], [2.594, 8.924, 15.58], [8.341, 0.768, 15.503], [1.827, 0.145, 15.889], [7.791, 4.856, 14.624], [7.703, 3.834, 16.058], [5.722, 10.209, 13.491], [1.168, 3.66, 19.487], [10.052, 7.73, 16.233], [8.193, 6.471, 19.664], [8.105, 6.218, 15.664], [2.383, 2.954, 11.179], [6.724, 1.42, 17.564], [1.38, 8.915, 19.278], [3.994, 4.805, 15.842]]}, "run_times": ["melt and quench of 2 cells with the learned potential PET-MAD, 64 runs (164 atoms): 2,013 to 5,082 s each on 4 vCPUs (AMD EPYC, Intel Xeon).", "r²SCAN relaxation, 128 runs (164 atoms): 107 to 628 s each on 16 vCPUs (AMD EPYC, Intel Xeon).", "HSE06 single point, 4 runs (164 atoms): 346 to 918 s each on 16 vCPUs (AMD EPYC, Intel Xeon)."]}